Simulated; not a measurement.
{"formula": "KLiSnSe2", "space_group": "C2/m", "property": "spin–orbit splittings at the band edges", "method": {"name": "r²SCAN with spin–orbit coupling", "program": "dft", "known_error": "In our tests on 11 semiconductors with no atom heavier than tellurium, r²SCAN's split-off energies were typically 5% under the measured ones (in Carrier and Wei, arXiv:cond-mat/0403409), while its gaps are usually too narrow, and its spin splittings have had only one test against measurement (Sakano et al., arXiv:1205.3005)."}, "notes": ["The bands, and so the gap, were made self-consistent with spin–orbit coupling, with no atom moved.", "The crystal has an inversion, which with time reversal keeps every level twofold, so no band's spins are split.", "Coordinates of k are in the reciprocal axes of the conventional cell.", "The remaining notes are on the crystal's structure and ground state.", "The gap in r²SCAN+rVV10 is typically 20 to 30% too narrow, by our tests."], "caution": "The crystal's structure or ground state is in some doubt; see the notes after the results.", "structure": {"cell": {"a": 15.372, "b": 4.121, "c": 9.262, "beta": 105.33}, "sites": [["K", "4i", 0.1438, 0, 0.2571], ["Li", "4i", 0.2005, 0, 0.9087], ["Sn", "4i", 0.4386, 0, 0.3165], ["Se", "4i", 0.1639, 0, 0.6219], ["Se", "4i", 0.37, 0, 1.0218]], "relaxed_in": "r²SCAN+rVV10", "starting_structure": "a calculated one from the Alexandria database"}, "values": {"r²SCAN_gap_without_the_coupling_eV": 1.3, "r²SCAN_gap_with_the_coupling_eV": 1.28, "valence_top_at": "near k = (0, 0.08, 0)", "conduction_bottom_at": "zone-boundary point k = (1, 0, 0)", "valence_spin_splitting_meV": 0, "valence_spin_splitting_coefficient_α_eV_Å": 0, "conduction_spin_splitting_meV": 0, "conduction_spin_splitting_coefficient_α_eV_Å": 0}, "ground_state": {"method": "r²SCAN+rVV10", "program": "dft", "energy_above_hull_meV_per_atom": 48, "magnetic_order": "none"}, "notes_on_the_results": {"notes": ["Without the coupling, neither edge is a threefold level that lies clear of the other bands, so no split-off energy is given.", "The remaining notes are on the crystal's structure and ground state.", "The crystal's relaxation moved far from the starting structure."]}, "run_times": {"this_property": ["r²SCAN single point, 2 runs (10 atoms): 11 s (36 k-points) and 29 s (144 k-points) on 4 vCPUs (Intel Xeon).", "r²SCAN single point with band energies (10 atoms, 36 k-points, bands at 85 k-points): 8 s on 16 vCPUs (Intel Xeon).", "r²SCAN single point with band energies, 2 runs (10 atoms, 36 k-points): 10 s (bands at 15 k-points) and 16 s (bands at 19 k-points) on 4 vCPUs (Intel Xeon).", "r²SCAN+SOC single point with band energies (10 atoms, 36 k-points, with a search for the band edges over many further k-points): 16 s on 16 vCPUs (Intel Xeon).", "Together these used 11 vCPU-minutes."]}}